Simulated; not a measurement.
{"formula": "Bi4Ti3O12", "space_group": "Pc", "property": "point defect", "of": {"defect": "interstitial Ti"}, "method": {"name": "DD-RSH-CAM supercell at one k-point, with the atoms held where r²SCAN left them after a search in PBEsol, and corrected for its size", "program": "VASP 6.6.1, with our DFT code for the band gap and the permittivities, and pydefect 0.10.1 for the correction", "known_error": "This sort of defect wasn't checked systematically, but donors' levels deeper than 0.1 eV were 0.4 eV from measured ones on average, and anion vacancies' 0.2 eV."}, "notes": ["Charges from +4 to +2 were calculated, in a supercell of 152 atoms whose images lie 10.9 Å apart. There, at one mean-value k-point, away from Γ, VASP relaxed ten defect structures with PBEsol, and then, with r²SCAN, the best at each charge that the defect held. A relaxation stops, often at its first step in the second functional, once it is predicted to gain under 4 meV more in the first or 8 meV in the second, and that gain is counted. One that runs out of steps may have up to 50 meV left. The size correction (after Kumagai and Oba) uses a static permittivity of 51 to 102 by axis.", "Where Ti has a partly filled d or f shell, its levels are less sure, since its structures and spins come from semilocal functionals, and a hybrid too can misplace such a shell.", "Each charge's spin was chosen at a k-point that splits degenerate levels, and in PBEsol unless another came close there, so a higher one may be the true one. Only its likeliest places were calculated, so a lower one may have been missed. Only the nearest neighbours are listed, so longer bonds may be left out.", "The remaining notes are on the crystal's structure and ground state.", "With spin–orbit coupling a gap in r²SCAN is usually too narrow, so it needn't be nearer the real one than the gap without."], "caution": "Some of these results are doubtful; see the notes after them.", "structure": {"cell": {"a": 16.789, "b": 5.41, "c": 5.464, "beta": 99.33}, "sites": [["Bi", "2a", 0, 0.227, 0], ["Bi", "2a", 0.154, 0.2712, 0.5815], ["Bi", "2a", 0.4459, 0.2464, 0.7437], ["Bi", "2a", 0.7114, 0.25, 0.8803], ["Ti", "2a", 0.3225, 0.2508, 0.2317], ["Ti", "2a", 0.5814, 0.2524, 0.3573], ["Ti", "2a", 0.8346, 0.252, 0.49], ["O", "2a", 0.0782, 0.4896, 0.8176], ["O", "2a", 0.0784, 0.01, 0.3177], ["O", "2a", 0.2183, 0.3041, 0.1861], ["O", "2a", 0.3347, 0.0352, 0.5378], ["O", "2a", 0.3584, 0.4838, 1.0006], ["O", "2a", 0.4656, 0.1856, 0.348], ["O", "2a", 0.5661, 0.4633, 0.6677], ["O", "2a", 0.6004, 0.0267, 0.1244], ["O", "2a", 0.6983, 0.3229, 0.4671], ["O", "2a", 0.8001, 0.0282, 0.2177], ["O", "2a", 0.8276, 0.4515, 0.8026], ["O", "2a", 0.9397, 0.191, 0.5527]], "relaxed_in": "r²SCAN", "starting_structure": "a calculated one from the Materials Project"}, "values": {"host_band_gap_eV": 4.39, "stable_charges": null, "transition_levels": [{"charges": "+4/+3", "above_valence_band_eV": 3.25, "below_conduction_band_eV": 1.15}, {"charges": "+3/+2", "above_valence_band_eV": 3.27, "below_conduction_band_eV": 1.13}, {"charges": "+2/+1", "above_valence_band_eV": null, "below_conduction_band_eV": null}, {"charges": "+1/0", "above_valence_band_eV": null, "below_conduction_band_eV": null}]}, "ground_state": {"method": "r²SCAN", "program": "our DFT code", "energy_above_hull_meV_per_atom": 0, "magnetic_order": "none"}, "notes_on_the_results": {"notes": ["VASP then ran DD-RSH-CAM on three of the defect's structures and on the perfect cell, with the atoms held. Those are the states that were stable in r²SCAN or might become so, with any other spin that lay lowest in PBEsol but that neither of the two could hold, and the hybrid hasn't tested any other charge. The valence-band top is the perfect cell's highest level, moved by r²SCAN's step from its k-point to the true top, and the gap of 4.4 eV is DD-RSH-CAM's by our DFT code. These values leave out spin–orbit coupling, which narrows the ground state's gap by 0.13 eV. DD-RSH-CAM's share of exact exchange falls from 100% at short range to 16% at long range, which is the inverse of the crystal's electronic permittivity, and is half way between at 0.3 Å. Where a band edge is made of d levels whose shell isn't full, DD-RSH-CAM's gap can be far too wide: by 1 to 3 eV in the monoxides from MnO to NiO (Liu et al., 2020, J. Phys.: Condens. Matter 32, 015502). In our tests it is 0.7 eV too wide in TiO₂, whose shell is empty, and in LiCoO₂, whose cobalt has no moment, it is 6.5 eV where HSE06 gives 4.2.", "As the Fermi level rises through the gap, the defect's charge seems to go from +4 to +3, then +2, then +1, then 0. (+4/+3) lies 3.25 eV above the valence-band top and 1.15 eV below the conduction-band bottom. (+3/+2) lies 3.27 eV above the valence-band top and 1.13 eV below the conduction-band bottom. (+2/+1) isn't settled: at a charge of +1, its electron might trap itself in so polar a crystal, and no distortion that would trap it was calculated. (+1/0) isn't settled: at a charge of +1, its electron might trap itself in so polar a crystal, and no distortion that would trap it was calculated. It isn't known whether the defect can turn negative.", "Counting from the valence-band top, the study from r²SCAN's energies, in HSE06's gap of 3.8 eV, has (+4/+3) at 2.90 eV; (+3/+2) at 2.93 eV; (+2/+1) not settled; (+1/0) not settled. That puts (+4/+3) 0.93 eV and (+3/+2) 0.90 eV below HSE06's conduction-band bottom. Not all of that study's levels are settled.", "At a charge of +4, it has 5 O at 1.82 to 1.98 Å, and one Bi atom has moved 1.3 Å away from it. At a charge of +3, with one unpaired electron and 72% of the atoms' spin on one Bi and one Ti, it has 5 O at 1.84 to 2.08 Å, and one Bi atom has moved 1.1 Å away from it. At a charge of +2, it has 5 O at 1.83 to 2.15 Å, and one Bi atom has moved 1.1 Å away from it.", "At a charge of +4, DD-RSH-CAM leaves a force of 0.9 eV/Å, net of any in the perfect cell, on an atom, so that state might gain up to some tenths of an eV by relaxing.", "The charge +3 is stable by only 0.01 eV, which is within this method's error, so it may not be stable at all.", "The remaining notes are on the crystal's structure and ground state.", "The ground state's band edges weren't searched for again with spin–orbit coupling, so its gap with that may be too wide.", "Without spin–orbit coupling, a wide gap in r²SCAN of an oxide of Bi is typically within about 10% of the measured edge of absorption."]}, "run_times": {"this_property": ["Our DFT code, r²SCAN DFPT permittivity and Born charges with their ground state (38 atoms, 40 k-points, further k-points of its own for the field's response): 57 s on 16 vCPUs (AMD EPYC).", "Our DFT code, RPA@r²SCAN dielectric matrix at one q-point with its ground state (38 atoms, 2 k-points, 2,043 empty bands, 150 eV screening cutoff): 2.6 min on 16 vCPUs (AMD EPYC).", "Our DFT code, DD-RSH-CAM single point (38 atoms, 30 k-points): 5.0 min on 32 vCPUs (AMD EPYC).", "Our DFT code, DD-RSH-CAM's screened stand-in single point with band energies (38 atoms, 30 k-points, bands at 4 k-points): 7.5 min on 32 vCPUs (AMD EPYC).", "Our DFT code, r²SCAN single point (38 atoms, 24 k-points): 41 s on 4 vCPUs (AMD EPYC).", "Our DFT code, HSE06 single point with band energies (38 atoms, 30 k-points, bands at 4 k-points): 5.2 min on 32 vCPUs (AMD EPYC).", "Our DFT code, r²SCAN single point with band energies (38 atoms, 50 k-points, bands at 4 k-points): 23 s on 16 vCPUs (AMD EPYC).", "Our DFT code, r²SCAN DFPT Γ-point phonons, permittivity and Born charges with their ground state (38 atoms, 40 k-points, further k-points of its own for the field's response): 6.8 min on 16 vCPUs (AMD EPYC).", "Our DFT code, r²SCAN DFPT Γ-point phonons with their ground state (38 atoms, 120 k-points): 25 min on 16 vCPUs (AMD EPYC).", "pydefect, finite-size charge corrections, 16 runs: 2 to 4 s each on 4 vCPUs, summing to 48 s.", "Its runs, timed or not, include those on the perfect crystal, and the semilocal search for the defect's structures."]}}